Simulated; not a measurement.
{"formula": "Cs2SnSbH", "space_group": "P2_1/m", "property": "relaxed structure and formation energy", "method": {"name": "r²SCAN+rVV10", "program": "dft"}, "notes": ["A learned potential took the relaxation's first steps, and DFT finished it. No distortion of lower symmetry was looked for, except any that an order of spins or orbitals brings, so the crystal may be unstable against one.", "The values with spin–orbit coupling rest on a further run, with no atom moved. All the others leave it out.", "The hull is built from a list of measured and predicted phases of these elements, in the same method. Most of those were relaxed by a learned potential and then loosely by DFT, which in a few left the potential's cell as it was.", "The formation energy leaves out zero-point energy, which matters with so much hydrogen.", "A label such as Cs1 counts that element's sites, in the structure's order.", "Our list of phases has no other structure of this formula, so none was compared.", "Without spin–orbit coupling, a narrow gap in r²SCAN+rVV10 of a compound of Sb, Te, Hg or Tl can be too wide as well as too narrow."], "structure": {"cell": {"a": 7.366, "b": 4.527, "c": 11.55, "beta": 100.12}, "sites": [["Cs", "2e", 0.2044, 0.25, 0.4134], ["Cs", "2e", 0.7078, 0.25, 0.9361], ["Sn", "2e", 0.6717, 0.25, 0.3087], ["Sb", "2e", 0.1599, 0.25, 0.7908], ["H", "2e", 0.4508, 0.25, 0.207]], "relaxed_in": "r²SCAN+rVV10", "before_relaxation": {"source": "a calculated one from the Alexandria database", "space_group": "P2_1/m", "cell": {"a": 7.502, "b": 4.59, "c": 11.791, "beta": 101.71}, "sites": [["Cs", "2e", 0.2064, 0.25, 0.4109], ["Cs", "2e", 0.7108, 0.25, 0.9346], ["Sn", "2e", 0.6755, 0.25, 0.3101], ["Sb", "2e", 0.1654, 0.25, 0.7923], ["H", "2e", 0.4475, 0.25, 0.2124]]}}, "values": {"formation_energy_eV_per_atom": -0.459, "energy_above_hull_meV_per_atom": 0, "cohesive_energy_eV_per_atom": 2.49, "band_gap_eV": 0.72, "gap_is_direct": true, "least_direct_gap_eV": 0.72, "density_g_per_cm3": 4.44, "volume_Å3_per_atom": 37.92, "magnetic_order": "none", "formation_energy_with_spin_orbit_eV_per_atom": -0.46, "band_gap_with_spin_orbit_eV": 0.7, "least_direct_gap_with_spin_orbit_eV": 0.7, "dimensions_of_bonding": 3, "is_polar": false, "nearest_neighbours_Å": {"Sn–H": 1.83, "Sn–Sb": 2.91, "Cs–H": 2.92}, "neighbours": {"Cs1": "1 H at 3.24 Å, 4 Sn (1 at 3.84 and 3 at 3.90 Å) and 2 Sb at 3.96 Å [1 more Sb at 4.43 Å]", "Cs2": "2 H at 2.92 Å (102° apart) and 4 Sb (2 at 3.87, 1 at 3.98 and 1 at 4.09 Å)", "Sn": "1 H at 1.83 Å, 2 Sb at 2.91 Å (Sb–Sn–Sb 102°) and 4 Cs (1 at 3.84 and 3 at 3.90 Å)", "Sb": "2 Sn at 2.91 Å (102° apart) and 6 Cs at 3.87 to 4.09 Å [1 more Cs at 4.43 Å]", "H": "1 Sn at 1.83 Å and 3 Cs (2 at 2.92 and 1 at 3.24 Å)"}, "lowest_mixture_of_other_formulas": [{"formula": "Cs2SnSb", "space_group": "Pmc2_1", "share_of_atoms": 0.8, "formation_energy_eV_per_atom": -0.573, "structure_is_by_analogy": true}, {"formula": "H2", "space_group": "I4/mmm", "share_of_atoms": 0.2, "formation_energy_eV_per_atom": -0.004, "structure_is_from": "the Materials Project"}], "energy_above_that_mixture_meV_per_atom": 0}, "notes_on_the_results": {"notes": ["The formation energy is relative to bcc Cs, grey Sn, rhombohedral Sb and H₂ molecules.", "The relaxed crystal is itself among the listed phases, one from Alexandria.", "No moments survive from a start with parallel spins.", "The band gap is direct, at a point near k = (0.37, 0, −0.44). Here k is in the reciprocal axes of the conventional cell."], "on_the_method": {"known_error": "On compounds with a large volume per atom in our tests, it missed measured formation enthalpies by 0.06 eV per atom and volumes by 1.7% on average. Its competing phases and elements may have used any of our builds. Put on one zero, their energies agreed within 0.13 meV per atom in nine of ten, but about one magnetic run in fifty ended in another state."}}, "run_times": {"relaxation_and_ground_state": ["The learned potential PET-MAD, first guess at the structure, which DFT may not use (10 atoms): 13 s on 4 vCPUs (AMD EPYC).", "r²SCAN+rVV10 single point, 2 runs (10 atoms): 12 s (36 k-points) and 21 s (24 k-points, spin-polarised) on 4 vCPUs (Intel Xeon).", "r²SCAN+rVV10 relaxation, 2 runs (10 atoms): 17 s (100 k-points, 2 steps) and 19 s (48 k-points, 9 steps) on 16 vCPUs (Intel Xeon).", "r²SCAN+rVV10 single point with band energies, 3 runs (10 atoms, 72 k-points): from 8 s (bands at 21 k-points) to 17 s (bands at 94 k-points) on 16 vCPUs (Intel Xeon), summing to 38 s.", "r²SCAN+rVV10 single point with band energies (10 atoms, 72 k-points, bands at 11 k-points): 21 s on 4 vCPUs (Intel Xeon).", "r²SCAN+rVV10+SOC single point with band energies (10 atoms, 36 k-points, bands at 14 k-points): 24 s on 16 vCPUs (Intel Xeon).", "Together these used 31 vCPU-minutes."]}}